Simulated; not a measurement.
{"formula": "SnV3O8", "space_group": "P1", "property": "band gap", "method": {"name": "HSE06, without phonons or spin–orbit coupling, but for the values that name the coupling", "program": "dft", "known_error": "In our tests on seven magnetic oxides of Ti or V, HSE06's gap was 0.9 to 2.2 eV wider than the measured one."}, "notes": ["The least direct gap is taken within one spin.", "HSE06's band edges were sought on its k-mesh, at points where the ground state's bands lie at or near their edges, and where its own levels pointed to a narrower gap. So a place that symmetry doesn't fix is usually taken from those bands, and is only rough.", "HSE06 can hold up moments and open a false gap in a compound that is really a metal, as many with one d electron or a mixed valence are.", "That is with the moments along c, and is only an estimate, since a magnet's band edges may be other states in the two methods.", "Coordinates of k are in the reciprocal axes of the conventional cell.", "The remaining notes are on the crystal's structure and ground state.", "r²SCAN+U can choose the wrong magnetic order, or give one to a crystal that really has none.", "A U can give moments to a compound with one d electron that really has none, as it does the metal SrVO₃, and VO₂, whose ions really pair.", "With a U, an order of the d orbitals can distort a crystal far more than it really does."], "caution": "The crystal's structure or ground state is in some doubt; see the notes after the results.", "structure": {"cell": {"a": 4.539, "b": 4.972, "c": 5.483, "alpha": 90.22, "beta": 90.04, "gamma": 90.85}, "sites": [["Sn", "1a", 0, 0, 0], ["V", "1a", 0.0062, 0.4904, 0.6553], ["V", "1a", 0.5017, 0.9858, 0.4983], ["V", "1a", 0.5078, 0.4944, 0.1701], ["O", "1a", 0.2358, 0.837, 0.7012], ["O", "1a", 0.2394, 0.3549, 0.9584], ["O", "1a", 0.2688, 0.3345, 0.4665], ["O", "1a", 0.2948, 0.8274, 0.221], ["O", "1a", 0.7221, 0.1822, 0.234], ["O", "1a", 0.7328, 0.6705, 0.454], ["O", "1a", 0.7736, 0.1721, 0.709], ["O", "1a", 0.7741, 0.6469, 0.9473]], "relaxed_in": "r²SCAN+U (U = 1 eV on V)", "starting_structure": "a calculated one from the Alexandria database"}, "values": {"band_gap_eV": 2.24, "gap_type": "indirect", "valence_top_at": "zone-boundary point k = (0, 0.5, 0)", "conduction_bottom_at": "near k = (0.21, 0, 0.03)", "least_direct_gap_eV": 2.37, "least_direct_gap_at": "near k = (0.25, 0.07, −0.06)", "band_gap_with_spin_orbit_eV": 2.25, "sizes_of_the_largest_moments_within_atomic_spheres_μB": {"V": 0.81}}, "ground_state": {"method": "r²SCAN+U", "program": "dft", "energy_above_hull_meV_per_atom": 32, "band_gap_eV": 0.79, "band_gap_with_spin_orbit_eV": 0.79, "magnetic_order": "ferromagnetic"}, "notes_on_the_results": {"notes": ["Both edges belong to the majority spin.", "The gap with spin–orbit coupling is HSE06's, plus the 0.01 eV that the coupling adds to the gap in r²SCAN+U on this structure.", "The remaining notes are on the crystal's structure and ground state.", "The crystal's relaxation began in space group P2 with 12 atoms in the primitive cell, and didn't keep that symmetry."]}, "run_times": {"this_property": ["HSE06 single point with band energies (12 atoms, 54 k-points, bands at 9 k-points, spin-polarised): 5.8 min on 16 vCPUs (AMD EPYC)."]}}